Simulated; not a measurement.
{"formula": "Th2N2S", "space_group": "P-3m1", "property": "Seebeck coefficient against doping and temperature", "of": {"carriers": "electrons"}, "method": {"name": "Boltzmann equation at a constant relaxation time, on HSE06's bands with spin–orbit coupling, as our own script fitted them to its levels and r²SCAN's", "program": "The DFT code and BoltzTraP2 26.3.1", "known_error": "In our only tests with gaps over 1 eV in r²SCAN, on three oxides and TiCoSb, whose gaps reach 2.2 eV, it fell short of all 14 measured coefficients, typically by a third."}, "notes": ["BoltzTraP2 interpolated the bands from 189 k-points that symmetry leaves distinct, and misses further points near the edges by about 1 meV.", "Each mass is that of one parabolic band with as many electrons and the same conductivity or Seebeck coefficient.", "The values without an axis are for grains of all orientations side by side.", "While one sign of carrier conducts, the coefficient depends on how the relaxation time changes with energy, and not on its length. The second set of values has scattering in proportion to the density of states, which in doped crystals missed measurements by more, nearly always falling short, and sometimes had the wrong sign.", "Doping only moves the Fermi level in the static crystal's bands, which is crude at 10²¹ per cm³. Phonon drag and polarons are left out, and whether the crystal can be so doped or so heated isn't calculated.", "The remaining notes are on the crystal's structure and ground state.", "The gap in r²SCAN is typically 20 to 30% too narrow, by our tests."], "values": {"net_doping_per_cm3": [1e+18, 1e+19, 1e+20, 1e+21], "seebeck_coefficient_microvolt_per_K": {"300 K": [-432, -239, -89, -40], "600 K": [-540, -345, -175, -76], "900 K": [-619, -423, -241, -108]}, "seebeck_coefficient_with_scattering_by_density_of_states_microvolt_per_K": {"300 K": [-377, -189, -47, -15], "600 K": [-467, -271, -97, -24], "900 K": [-525, -328, -144, -34]}, "seebeck_coefficient_by_axis_microvolt_per_K": {"a": {"300 K": [-432, -239, -89, -39], "600 K": [-540, -344, -174, -74], "900 K": [-618, -421, -239, -104]}, "c": {"300 K": [-432, -240, -89, -43], "600 K": [-542, -346, -177, -82], "900 K": [-624, -428, -246, -118]}}, "conductivity_over_relaxation_time_1e18_per_ohm_m_s": {"300 K": [0.044, 0.44, 4.1, 35], "600 K": [0.041, 0.41, 3.9, 34], "900 K": [0.038, 0.38, 3.7, 32]}, "conductivity_over_relaxation_time_by_axis_1e18_per_ohm_m_s": {"a": {"300 K": [0.051, 0.5, 4.6, 39], "600 K": [0.047, 0.47, 4.5, 38], "900 K": [0.044, 0.43, 4.2, 35]}, "c": {"300 K": [0.032, 0.31, 2.9, 26], "600 K": [0.029, 0.29, 2.8, 25], "900 K": [0.028, 0.28, 2.7, 24]}}, "fermi_level_above_the_conduction_band_bottom_eV": {"300 K": [-0.06, 0.0, 0.11, 0.37], "600 K": [-0.19, -0.07, 0.09, 0.36], "900 K": [-0.34, -0.16, 0.04, 0.34]}, "conductivity_mass_in_electron_masses": {"300 K": [0.63, 0.64, 0.69, 0.81], "600 K": [0.68, 0.69, 0.72, 0.84], "900 K": [0.74, 0.74, 0.76, 0.89]}, "seebeck_mass_in_electron_masses": {"300 K": [0.62, 0.62, 0.68, 1.3], "600 K": [0.72, 0.73, 0.83, 1.3], "900 K": [0.89, 0.89, 0.97, 1.3]}, "highest_power_factor_over_relaxation_time_1e10_W_per_m_K2_s": {"300 K": 6.0, "600 K": 20, "900 K": 37}, "doping_at_that_power_factor_per_cm3": {"300 K": 6e+20, "600 K": 7e+20, "900 K": 9e+20}, "seebeck_coefficient_at_that_power_factor_microvolt_per_K": {"300 K": -53, "600 K": -89, "900 K": -116}, "with_a_coefficient_of_at_least_100_microvolt_per_K": {"highest_power_factor_over_relaxation_time_1e10_W_per_m_K2_s": {"300 K": 3.3, "600 K": 20}, "doping_at_that_power_factor_per_cm3": {"300 K": 5e+19, "600 K": 5e+20}, "seebeck_coefficient_at_that_power_factor_microvolt_per_K": {"300 K": -126, "600 K": -101}}, "gap_of_these_bands_eV": 2.34}, "structure": {"cell": {"a": 4.017, "c": 6.953}, "sites": [["Th", "2d", "1/3", "2/3", 0.2887], ["N", "2d", "1/3", "2/3", 0.6304], ["S", "1a", 0, 0, 0]], "relaxed_in": "r²SCAN", "starting_structure": "a calculated one from the Materials Project"}, "ground_state": {"method": "r²SCAN", "program": "dft", "energy_above_hull_meV_per_atom": 0, "magnetic_order": "none"}, "notes_on_the_results": {"notes": ["The bands are r²SCAN's, corrected by a fit to HSE06's own levels at 60 k-points. Near the edges the fit misses a point that is left out of it by about 1 meV, on average.", "The bands have a gap of 2.34 eV, against a gap of 1.68 eV in r²SCAN with spin–orbit coupling. HSE06 places f bands only roughly, so these results would be unreliable if the narrow f bands of Th lay near a band edge, which this calculation doesn't tell.", "Within 0.3 eV of their bottom, the conduction bands have minima at Γ (one valley) and at K (2 valleys, 0.20 eV higher). Valleys with a barrier of under 15 meV between them count as one.", "The highest power factor is sought among the dopings of 10¹⁷ to 10²¹ per cm³ that give the coefficient the carriers' own sign, and leave the Fermi level within 0.5 eV of the gap. At 300 and 600 K its coefficient is under 100 μV/K in size, so the carriers' own conduction of heat would leave a poor thermoelectric."]}, "run_times": {"this_property": ["r²SCAN+SOC single point with band energies, 4 runs (5 atoms, 144 k-points): from 10 s (bands at 12 k-points) to 16 s (bands at 54 k-points) on 4 vCPUs (Intel Xeon), summing to 51 s.", "r²SCAN+SOC single point with band energies (5 atoms, 144 k-points, bands at 115 k-points): 8 s on 16 vCPUs (AMD EPYC).", "Gaussian-process model of a hybrid's correction to the bands, 3 runs: 1 s each on 4 vCPUs (AMD EPYC), summing to 3 s.", "HSE06+SOC single point with band energies, 2 runs (5 atoms, 75 k-points, light settings): 40 s (bands at 20 k-points) and 74 s (bands at 28 k-points) on 16 vCPUs (AMD EPYC).", "BoltzTraP2, band interpolation and Boltzmann transport (5 atoms, 5 bands, 189 irreducible k-points): 5 s on 4 vCPUs (AMD EPYC).", "BoltzTraP2, band interpolation and search for valleys (5 atoms, 5 bands, 189 irreducible k-points): 3 s on 4 vCPUs (AMD EPYC).", "Together these used 37 vCPU-minutes."]}}